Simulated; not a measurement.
{"formula": "Ba2Sc2O5", "space_group": "Ima2", "property": "quasiparticle band gap", "method": {"name": "G₀W₀ from r²SCAN, without phonons or spin–orbit coupling, but for the values that name the coupling", "program": "dft", "known_error": "In our tests on 25 oxides such as SnO₂, CaO and LaAlO₃, G₀W₀ from r²SCAN missed 12 measured band gaps by 0.4 eV on average, either way, and lay 0.3 above 13 edges of absorption."}, "notes": ["For the gap with spin–orbit coupling, each band edge is moved as the coupling moves it in r²SCAN.", "Excitons absorb light below this gap: by some tens of meV in a covalent semiconductor, by up to several tenths of an eV in an oxide, and by 1 to 4 eV where molecular ions or separate groups, such as NO₂⁻ or VO₄³⁻, hold them.", "The DFT code gives the quasiparticle levels, and our own scripts extrapolate them in plane waves and k-points and interpolate them onto a denser mesh of k-points.", "Coordinates of k are in the reciprocal axes of the conventional cell."], "caution": "Some of these results are doubtful; see the notes after them.", "values": {"band_gap_eV": 4.64, "gap_type": "direct, or nearly so", "valence_top_at": "Γ", "conduction_bottom_at": "Γ", "least_direct_gap_eV": 4.64, "numerical_error_eV": 0.1, "quasiparticle_weight_at_valence_top": 0.76, "quasiparticle_weight_at_conduction_bottom": 0.83, "gap_between_the_same_states_in_r²SCAN_eV": 3.22, "gap_between_the_same_states_with_bare_exchange_eV": 12.1, "band_gap_with_spin_orbit_eV": 4.64, "least_direct_gap_with_spin_orbit_eV": 4.64}, "structure": {"cell": {"a": 16.311, "b": 6.064, "c": 5.935}, "sites": [["Ba", "8c", 0.109, 0.0136, 0], ["Sc", "4a", 0, 0, 0.497], ["Sc", "4b", 0.25, 0.5676, 0.0267], ["O", "4b", 0.25, 0.6573, 0.3466], ["O", "8c", 0.0076, 0.7469, 0.2489], ["O", "8c", 0.1372, 0.0493, 0.4856]], "relaxed_in": "r²SCAN", "starting_structure": "a calculated one from the Alexandria database"}, "ground_state": {"method": "r²SCAN", "program": "dft", "energy_above_hull_meV_per_atom": 33, "band_gap_eV": 3.22, "magnetic_order": "none"}, "notes_on_the_results": {"notes": ["Other k-points, in another valley or along a flat band, lie so near an edge in energy that whether the gap is direct is too close to tell. Taken at face value, the valence band is 0.02 eV lower at the zone-boundary point k = (1, 0, 0) than at Γ.", "On 27 k-points, with the screening and the empty bands cut off at 100 eV, G₀W₀'s gap is an unconverged 4.04 eV. Extrapolating the mesh, from 9 and 27 points, changes that by 0.00 eV. Extrapolating the basis, by runs with harder PAW files and cutoffs of up to 260 eV on a coarser mesh, and by a remainder that is fitted to higher cutoffs in small cells, changes it by +0.61 eV. The numerical error is about ±0.10 eV, mostly from the basis.", "Spin–orbit coupling changes r²SCAN's gap by under 0.02 eV.", "The remaining notes are on the crystal's structure and ground state.", "Another structure of this formula, one from the Materials Project in space group Pbam, lies 15 meV per atom below the crystal."]}, "run_times": {"this_property": ["G₀W₀@r²SCAN quasiparticle energies with their ground state, 4 runs (18 atoms): from 30 s (4 k-points, 738 bands, 100 eV screening cutoff) to 2.3 min (4 k-points, 1,485 bands, 165 eV screening cutoff) on 4 vCPUs (Intel Xeon), summing to 5.4 min.", "G₀W₀@r²SCAN quasiparticle energies with their ground state, 2 runs (18 atoms): 2.0 min (3×3×3 k-mesh, 738 bands, 100 eV screening cutoff) and 2.5 min (4 k-points, 2,866 bands, 260 eV screening cutoff) on 16 vCPUs (Intel Xeon).", "r²SCAN single point with band energies (18 atoms, 32 k-points, bands at 7 k-points): 27 s on 4 vCPUs (Intel Xeon).", "r²SCAN+SOC single point with band energies (18 atoms, 32 k-points, with a search for the band edges over many further k-points): 47 s on 16 vCPUs (Intel Xeon).", "Together these used 1.8 vCPU-hours."]}}